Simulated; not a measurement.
{"formula": "LiAuF6", "space_group": "R-3", "property": "band gap", "method": {"name": "HSE06, without phonons or spin–orbit coupling, but for the values that name the coupling", "program": "dft", "known_error": "In our one test on a compound with trivalent Cu, Ag or Au, the mixed-valent AgO, HSE06's gap was a few tenths of an eV narrower than the measured one, though it often overstates other metals' gaps between d levels."}, "notes": ["If this gap lies between the filled and the empty d levels of Au, excitations within that shell can absorb light far below it.", "HSE06's band edges were sought on its k-mesh, at points where the ground state's bands lie at or near their edges, and where its own levels pointed to a narrower gap. So a place that symmetry doesn't fix is usually taken from those bands, and is only rough.", "The change that spin–orbit coupling makes to the gap is from HSE06 made self-consistent with it.", "Coordinates of k are in the reciprocal axes of the conventional cell."], "structure": {"cell": {"a": 4.961, "c": 13.644}, "sites": [["Li", "3a", 0, 0, 0], ["Au", "3b", 0, 0, 0.5], ["F", "18f", 0.0125, 0.3615, 0.248]], "relaxed_in": "r²SCAN", "starting_structure": "a calculated one from the Materials Project"}, "values": {"band_gap_eV": 4.28, "gap_type": "indirect, but nearly direct", "valence_top_at": "zone-boundary point k = (0, 0.5, 1)", "conduction_bottom_at": "near k = (0.41, −0.2, 0.92)", "least_direct_gap_eV": 4.3, "least_direct_gap_at": "zone-boundary point k = (0, 0.5, 1)", "band_gap_with_spin_orbit_eV": 4.29, "least_direct_gap_with_spin_orbit_eV": 4.3}, "ground_state": {"method": "r²SCAN", "program": "dft", "energy_above_hull_meV_per_atom": 0, "band_gap_eV": 2.64, "band_gap_with_spin_orbit_eV": 2.63, "magnetic_order": "none"}, "notes_on_the_results": {"notes": ["In hindsight, the test on AgO probably shows no error of HSE06's."]}, "run_times": {"this_property": ["HSE06 single point with band energies, 2 runs (8 atoms): 8 s (50 k-points, bands at 2 k-points) and 13 s (98 k-points, bands at 5 k-points) on 16 vCPUs (AMD EPYC).", "HSE06+SOC single point with band energies (8 atoms, 50 k-points, bands at 2 k-points): 21 s on 16 vCPUs (AMD EPYC).", "Together these used 11 vCPU-minutes."]}}